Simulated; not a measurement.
{"series": "Core levels after a step on hydroxylated bixbyite Y₂O₃(111), with 3.1 bridging OH per nm²: HY replaces a surface OH with Y, releasing H₂O", "what_changes": "the molecule HY", "about": "These values are gathered from the members' own records, and the series may have further members that aren't given here. A pair of members is compared in the methods that have both. The methods disagree on it if two put it in opposite orders, each by more than any stated margin, and it's otherwise too close to tell if one is within that margin. Signs are counted likewise. A percentage is null where the mean size is within the margin. Agreement between methods doesn't show that they're right.", "quantities": [{"quantity": "O 1s binding energy from the clean face's vacuum level, in eV", "methods_and_checks": ["Plane-wave PAW DFT in VASP 6.6.1, as the difference of total energies with and without a core hole, corrected on a surface for the hole's periodic images. Each functional takes the same structure, which r²SCAN+rVV10 in our DFT code relaxed, mostly from a learned potential's proposal. Each element's binding energies are tied to one measured line, so the functionals' agreement on their size shows little, and it's their changes between members that test them. The runs have a frozen core, and on our test molecules r²SCAN's 2p shifts of Al, Si, P and S were on average 6 to 7% larger than all-electron PySCF's, by up to 0.6 eV, and some metals' were off by as large a share or more. A small shift whose initial- and final-state parts nearly cancel can be off by a larger one. A member with unlike atoms of an element gives the sort that its note names. Unless the quantity names an element, that atom can be of another element from one member to the next, as the one that binds comes first. Outside metals each face has its own zero, its vacuum level, so a change of binding energy between faces includes that of their potentials, and spectra wouldn't show it as it stands. Members can differ in their site and coverage, and their own records have the known errors."], "members": [{"member": "CF₃COOH", "note": "1s of O in C2F3O2, bonded to C, and to 2 Y of the surface; its sort is unchecked against measurements", "r²SCAN": 536.63, "HSE06": 536.64, "PBEsol": 536.59}, {"member": "MeSO₃H", "note": "1s of O in CH3O3S, bonded to S, and to Y of the surface; its sort is unchecked against measurements", "r²SCAN": 536.76, "HSE06": 536.75, "PBEsol": 536.76}], "agreement": {"margin": 0.1, "all methods": {"on_each_member's_sign": {"agree": 2, "disagree": 0}, "on_each_pair's_order": {"agree": 1, "disagree": 0}}, "HSE06 against r²SCAN": {"on_each_member's_sign": {"agree": 2, "disagree": 0}, "on_each_pair's_order": {"agree": 1, "disagree": 0}, "mean_difference": 0.0, "mean_absolute_difference_as_percent_of_the_mean_size": 0.0, "mean_absolute_difference_in_changes_between_members_as_percent_of_their_mean_size": 15.4}, "PBEsol against r²SCAN": {"on_each_member's_sign": {"agree": 2, "disagree": 0}, "on_each_pair's_order": {"agree": 1, "disagree": 0}, "mean_difference": -0.02, "mean_absolute_difference_as_percent_of_the_mean_size": 0.0, "mean_absolute_difference_in_changes_between_members_as_percent_of_their_mean_size": 30.8}}}, {"quantity": "shift from the substrate's own line, of a surface atom that the species has changed, in eV", "methods_and_checks": ["Plane-wave PAW DFT in VASP 6.6.1, as the difference of total energies with and without a core hole, corrected on a surface for the hole's periodic images. Each functional takes the same structure, which r²SCAN+rVV10 in our DFT code relaxed, mostly from a learned potential's proposal. Each element's binding energies are tied to one measured line, so the functionals' agreement on their size shows little, and it's their changes between members that test them. The runs have a frozen core, and on our test molecules r²SCAN's 2p shifts of Al, Si, P and S were on average 6 to 7% larger than all-electron PySCF's, by up to 0.6 eV, and some metals' were off by as large a share or more. A small shift whose initial- and final-state parts nearly cancel can be off by a larger one. A member with unlike atoms of an element gives the sort that its note names. Unless the quantity names an element, that atom can be of another element from one member to the next, as the one that binds comes first. Outside metals each face has its own zero, its vacuum level, so a change of binding energy between faces includes that of their potentials, and spectra wouldn't show it as it stands. Members can differ in their site and coverage, and their own records have the known errors."], "members": [{"member": "CF₃COOH", "note": "3d5/2 of surface Y bonded to 5 O, and to O of the species; the mean of 1 at 0.21 and 1 at 0.66 in r²SCAN; its sort is unchecked against measurements", "r²SCAN": 0.43, "HSE06": 0.46, "PBEsol": 0.4}, {"member": "EtSH", "note": "3d5/2 of surface Y bonded to 5 O, and to S of the species; its sort is unchecked against measurements", "r²SCAN": 0.24, "HSE06": 0.25, "PBEsol": 0.2}, {"member": "MeSO₃H", "note": "3d5/2 of surface Y bonded to 5 O, and to O of the species; its sort is unchecked against measurements", "r²SCAN": 0.22, "HSE06": 0.23, "PBEsol": 0.2}, {"member": "aniline", "note": "3d5/2 of surface Y bonded to 5 O, and to N of the species; its sort is unchecked against measurements", "r²SCAN": 0.34, "HSE06": 0.36, "PBEsol": 0.3}], "agreement": {"margin": 0.1, "all methods": {"on_each_member's_sign": {"agree": 4, "disagree": 0}, "on_each_pair's_order": {"agree": 2, "disagree": 0, "too_close_to_tell": 4}}, "HSE06 against r²SCAN": {"on_each_member's_sign": {"agree": 4, "disagree": 0}, "on_each_pair's_order": {"agree": 3, "disagree": 0, "too_close_to_tell": 3}, "mean_difference": 0.0175, "mean_absolute_difference_as_percent_of_the_mean_size": 5.7, "mean_absolute_difference_in_changes_between_members_as_percent_of_their_mean_size": 9.6}, "PBEsol against r²SCAN": {"on_each_member's_sign": {"agree": 4, "disagree": 0}, "on_each_pair's_order": {"agree": 2, "disagree": 0, "too_close_to_tell": 4}, "mean_difference": -0.0325, "mean_absolute_difference_as_percent_of_the_mean_size": 10.6, "mean_absolute_difference_in_changes_between_members_as_percent_of_their_mean_size": 9.6}}}, {"quantity": "S 2p3/2 binding energy from the clean face's vacuum level, in eV", "methods_and_checks": ["Plane-wave PAW DFT in VASP 6.6.1, as the difference of total energies with and without a core hole, corrected on a surface for the hole's periodic images. Each functional takes the same structure, which r²SCAN+rVV10 in our DFT code relaxed, mostly from a learned potential's proposal. Each element's binding energies are tied to one measured line, so the functionals' agreement on their size shows little, and it's their changes between members that test them. The runs have a frozen core, and on our test molecules r²SCAN's 2p shifts of Al, Si, P and S were on average 6 to 7% larger than all-electron PySCF's, by up to 0.6 eV, and some metals' were off by as large a share or more. A small shift whose initial- and final-state parts nearly cancel can be off by a larger one. A member with unlike atoms of an element gives the sort that its note names. Unless the quantity names an element, that atom can be of another element from one member to the next, as the one that binds comes first. Outside metals each face has its own zero, its vacuum level, so a change of binding energy between faces includes that of their potentials, and spectra wouldn't show it as it stands. Members can differ in their site and coverage, and their own records have the known errors."], "members": [{"member": "EtSH", "note": "2p3/2 of S in C2H5S, bonded to C, and to 3 Y of the surface; its sort is unchecked against measurements", "r²SCAN": 165.69, "HSE06": 165.71, "PBEsol": 165.81}, {"member": "MeSO₃H", "note": "2p3/2 of S in CH3O3S, bonded to 3 O and C; its sort is unchecked against measurements", "r²SCAN": 173.21, "HSE06": 173.41, "PBEsol": 172.83}], "agreement": {"margin": 0.1, "all methods": {"on_each_member's_sign": {"agree": 2, "disagree": 0}, "on_each_pair's_order": {"agree": 1, "disagree": 0}}, "HSE06 against r²SCAN": {"on_each_member's_sign": {"agree": 2, "disagree": 0}, "on_each_pair's_order": {"agree": 1, "disagree": 0}, "mean_difference": 0.11, "mean_absolute_difference_as_percent_of_the_mean_size": 0.1, "mean_absolute_difference_in_changes_between_members_as_percent_of_their_mean_size": 2.4}, "PBEsol against r²SCAN": {"on_each_member's_sign": {"agree": 2, "disagree": 0}, "on_each_pair's_order": {"agree": 1, "disagree": 0}, "mean_difference": -0.13, "mean_absolute_difference_as_percent_of_the_mean_size": 0.1, "mean_absolute_difference_in_changes_between_members_as_percent_of_their_mean_size": 6.6}}}, {"quantity": "C 1s binding energy from the clean face's vacuum level, in eV", "methods_and_checks": ["Plane-wave PAW DFT in VASP 6.6.1, as the difference of total energies with and without a core hole, corrected on a surface for the hole's periodic images. Each functional takes the same structure, which r²SCAN+rVV10 in our DFT code relaxed, mostly from a learned potential's proposal. Each element's binding energies are tied to one measured line, so the functionals' agreement on their size shows little, and it's their changes between members that test them. The runs have a frozen core, and on our test molecules r²SCAN's 2p shifts of Al, Si, P and S were on average 6 to 7% larger than all-electron PySCF's, by up to 0.6 eV, and some metals' were off by as large a share or more. A small shift whose initial- and final-state parts nearly cancel can be off by a larger one. A member with unlike atoms of an element gives the sort that its note names. Unless the quantity names an element, that atom can be of another element from one member to the next, as the one that binds comes first. Outside metals each face has its own zero, its vacuum level, so a change of binding energy between faces includes that of their potentials, and spectra wouldn't show it as it stands. Members can differ in their site and coverage, and their own records have the known errors."], "members": [{"member": "EtSH", "note": "1s of C in C2H5S, bonded to 2 H, C and S; its sort is unchecked against measurements", "r²SCAN": 289.67, "HSE06": 289.7, "PBEsol": 289.66}, {"member": "MeSO₃H", "note": "1s of C in CH3O3S, bonded to 3 H and S; its sort is unchecked against measurements", "r²SCAN": 290.79, "HSE06": 290.87, "PBEsol": 290.73}, {"member": "aniline", "note": "1s of C in C6H6N, bonded to N and 2 C, and to Y of the surface; its sort is unchecked against measurements", "r²SCAN": 289.91, "HSE06": 290.06, "PBEsol": 289.9}], "agreement": {"margin": 0.1, "all methods": {"on_each_member's_sign": {"agree": 3, "disagree": 0}, "on_each_pair's_order": {"agree": 3, "disagree": 0}}, "HSE06 against r²SCAN": {"on_each_member's_sign": {"agree": 3, "disagree": 0}, "on_each_pair's_order": {"agree": 3, "disagree": 0}, "mean_difference": 0.0867, "mean_absolute_difference_as_percent_of_the_mean_size": 0.0, "mean_absolute_difference_in_changes_between_members_as_percent_of_their_mean_size": 10.7}, "PBEsol against r²SCAN": {"on_each_member's_sign": {"agree": 3, "disagree": 0}, "on_each_pair's_order": {"agree": 3, "disagree": 0}, "mean_difference": -0.0267, "mean_absolute_difference_as_percent_of_the_mean_size": 0.0, "mean_absolute_difference_in_changes_between_members_as_percent_of_their_mean_size": 4.5}}}]}